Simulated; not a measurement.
{"formula": "LaFe2Al8", "space_group": "Pbam", "property": "surface energy and work function", "of": {"face": "(1 1 0)", "terminations": ["2 Al (out of 3 Al), with Al at 0.58 Å beneath it as cut", "Al, with Al (out of 3 Al) at 0.11 Å and Al at 0.64 Å beneath it as cut"]}, "method": {"name": "r²SCAN on a slab", "program": "dft", "known_error": "In our r²SCAN tests on four faces of Fe and Ni, work functions were 0.25 to 1.0 eV too low, and Fe's mean surface energy matched measurement; other magnets' are untested."}, "notes": ["The slab was started in the crystal's magnetic order, and no other was tried at the face.", "The surface stress is rough: in our test on one face of a metal, it went from 0.8 to 1.9 N/m with the mesh and the thickness.", "The moments are sizes, for each element's outermost atoms, however deep those lie. Each is within a sphere whose radius is about 0.4 of its atom's shortest bond, so a change in that bond at the face changes the value by that alone.", "The cut isn't flat, but goes round some atoms.", "The slab's two sides differ, so its energy and stress are their means, and any pair of numbers is in the order of the terminations.", "The slab is bare and stoichiometric. A learned potential (PET-OMat) chose its cut and starting positions, from which r²SCAN relaxed it, with its middle held. A reconstruction may have been missed, and no other thickness was tried.", "The remaining notes are on the crystal's structure and ground state.", "r²SCAN can give a metal moments that are too large, or that the real one lacks, and can choose the wrong order."], "values": {"mean_surface_energy_J_per_m2": 1.57, "work_function_eV": [3.94, 4.18], "mean_tensile_surface_stress_averaged_over_directions_N_per_m": 1.1, "outer_atoms_move_out_from_slab_middle_A": [{"Al": -0.02}, {"Al": -0.06}], "moment_within_spheres_of_topmost_atoms_μB": [{"Fe": 2.02}, {"Fe": 2.11}], "their_moment_within_spheres_in_the_crystal_μB": [{"Fe": 0.95}, {"Fe": 0.95}]}, "structure": {"cell": {"a": 12.528, "b": 14.334, "c": 4.068}, "sites": [["La", "4g", 0.1599, 0.1812, 0], ["Fe", "4g", 0.0314, 0.5868, 0], ["Fe", "4g", 0.1478, 0.9014, 0], ["Al", "2a", 0, 0, 0], ["Al", "2d", 0, 0.5, 0.5], ["Al", "4g", 0.0929, 0.7451, 0], ["Al", "4g", 0.1679, 0.4532, 0], ["Al", "4h", 0.0272, 0.8678, 0.5], ["Al", "4h", 0.0479, 0.3215, 0.5], ["Al", "4h", 0.1578, 0.6199, 0.5], ["Al", "4h", 0.1676, 0.0056, 0.5], ["Al", "4h", 0.2325, 0.828, 0.5]], "relaxed_in": "r²SCAN", "starting_structure": "a calculated one from the Materials Project", "slab": {"atoms": 176, "thickness_A": 18.9, "surface_cell": {"a": 8.14, "b": 19.04, "gamma": 90.0}}}, "ground_state": {"method": "r²SCAN", "program": "dft", "energy_above_hull_meV_per_atom": 0, "magnetic_order": "antiferromagnetic"}, "notes_on_the_results": {"notes": ["The cut breaks 23.2 Al–Al (2.73 to 3.13 Å), 19.4 La–Al (3.18 to 3.34 Å) and 3.9 Fe–Al (2.33 to 2.43 Å) bonds per nm², for the two new faces together.", "Another cut of this face gives 1.53 J/m²."]}, "run_times": {"this_property": ["The learned potential PET-OMat, first guess at the structure, which DFT may not use (88 atoms): 9 s on 4 vCPUs (Intel Xeon).", "The learned potential PET-OMat, screening and relaxations of candidate slabs, 5 runs: from 9 s (at most 96 atoms) to 5.9 min (at most 200 atoms, 4 faces) on 16 vCPUs (AMD EPYC), summing to 16 min.", "r²SCAN relaxation in a fixed cell, 3 runs (88 atoms, 15 k-points, spin-polarised, cell with vacuum): from 2.0 min to 3.0 min (both of those: 6 steps) on 16 vCPUs (AMD EPYC), summing to 7.4 min.", "r²SCAN relaxation in a fixed cell, 2 runs (176 atoms, 10 k-points, spin-polarised, cell with vacuum): 5.9 min (6 steps) and 8.3 min (7 steps) on 32 vCPUs (AMD EPYC).", "r²SCAN single point, 7 runs (spin-polarised): from 2.8 min (88 atoms, 175 k-points) to 14 min (176 atoms, 21 k-points, cell with vacuum) on 16 vCPUs, summing to 49 min.", "r²SCAN single point (176 atoms, 21 k-points, spin-polarised, cell with vacuum): 12 min on 32 vCPUs (AMD EPYC).", "Together these used 33 vCPU-hours.", "These runs were for 5 cuts of its faces together."]}}